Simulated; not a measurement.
{"step": "AlClF* → AlCl* + F*", "face": "RuAl(110)", "about": "Part of a network of reactions for the thermal atomic layer deposition of RuAl on itself. The slab was cut from the crystal at rev-vdW-DF2's lattice (a = 2.993 Å), and is 6.3 Å thick, with its lowest 50% of atoms held and Al and Ru outermost. In rev-vdW-DF2 its surface energy is 42% above that of the lowest face that was tried, (100), at chemical potentials midway between those of the film's equilibria with its two neighbouring solids. In rev-vdW-DF2's tests of this slab with Cl, CO and an adatom, a finer k-mesh than the energies' moved an energy of adsorption by up to 0.007 eV (0.4%), a wider cell (where the site was the same) by 0.01 eV (0.6%), and more held layers by 0.05 eV (2.7%), where the percentages are of those energies' mean size. The clean slab has no moment in rev-vdW-DF2, but r²SCAN+rVV10 has a magnetic state that is 1 meV an atom lower, which isn't used.", "method": "Plane-wave PAW DFT in our DFT code. rev-vdW-DF2 made the structures and vibrations, from starts that learned potentials proposed, and r²SCAN+rVV10, optB88-vdW and RPBE are single points on those structures. optB88-vdW is close kin to rev-vdW-DF2, so their agreement shows little, and RPBE has no dispersion, so it binds large fragments too weakly. A star marks what is adsorbed. Each fragment is alone in its cell on a clean face, where a film that grows is crowded and rough. Energies are electronic, with no zero-point energy unless they say so. The slab is Al32Ru32, with its lowest 32 atoms held, in a cell of 1.01 nm² by 22.5 Å, with a dipole correction. Its k-mesh is 2×2 shifted for structures and 3×3 for energies, which are extrapolated from a Gaussian smearing of 0.2 eV. Each energy had a search for lower electronic states. rev-vdW-DF2's also tested for a magnet, and the other methods have spin only where it found one. Wavenumbers are with the slab held still, so by the reduced mass the stretch of a bond to one of its atoms is too low, by up to about half where that atom is much the lighter. Reactants and products are each at their lowest found, and apart, from runs that aren't among those timed here. Atoms count as bonded within 1.22 times the sum of their covalent radii plus 0.1 Å, and hollows of different stacking aren't told apart.", "search": "The learned potential PET-MAD began 18 scans and 40 guesses with the bonds half made, and refined the lowest, which it also tried at 24 other places. Another learned potential climbed from 32 copies of the lowest tops. DFT tried 2 of the lowest paths, and a lower one may exist. Moves between sites and conformers are taken to be faster than the step. One calculator jumped between all these structures, which is the likely cause of any warning on its trajectory's energy.", "known_errors": ["Against 15 barriers of small molecules on Ru, Rh, Ir and NiAl, derived from measurements (three are those of functionals that match molecular beams, one of them RPBE), the mean absolute error was 0.41 eV (46% of the mean size) in rev-vdW-DF2, 0.50 (55%) in r²SCAN+rVV10, 0.35 (39%) in optB88-vdW and 0.16 (18%) in RPBE. On average rev-vdW-DF2 put the 7 from the gas 0.56 eV (77%) too low, the 5 splittings on the surface 0.29 eV (31%) too low and the 3 recombinations 0.28 eV (22%) too high. In rev-vdW-DF2, 29 differences between them of over 0.2 eV (0.87 on average) were 58% off, and 86% had the right sign. So rev-vdW-DF2 missed our pass mark (0.2 eV and 25%, with differences under 50% off and 85% right in sign). RPBE met it. Trends between faces are barely tested. No measured case had a halogen, a precursor or a large ligand, or was on Mo or a silicide.", "In all 26 whole reactions that were checked against tabulated enthalpies (of metal halides, carbonyls and RuO₄), all four methods put the way from the gaseous precursor to the film too far uphill, by a mean 1.6 to 1.9 eV a molecule (47% to 57% of the mean size). Their spread doesn't show this error, and how it's shared among the steps is unknown.", "A random 162 steps were searched again on PET-MAD alone, about three times as hard and from another seed. In rev-vdW-DF2 its top was over 0.1 eV lower (about 14% of a typical barrier) in 24, and that much higher in 11. Only 10 of the lower ones were converged saddles that lead to the products, and those were at most 0.5 eV lower.", "As a test of the program alone, VASP made r²SCAN+rVV10 single points on the same structures for 1099 steps of smaller fragments without spin. Its barriers differed from our DFT code's by a mean 0.004 eV (0.6% of their mean size), and by at most 0.03."], "outcome": "The top is a saddle that was converged on DFT's forces, with a negative curvature along its mode. DFT relaxations from its two sides gave the structures before and after it. Those could stop at 0.05 eV/Å, so either may be a shelf and no true minimum.", "top_above_the_reactants_eV": {"rev-vdW-DF2": 0.59, "r²SCAN+rVV10": 0.59, "optB88-vdW": 0.57, "RPBE": 0.6, "range": "0.03 eV, 5% of their mean size (0.02 eV without RPBE)"}, "reaction_energy_eV": {"rev-vdW-DF2": 0.57, "r²SCAN+rVV10": 0.62, "optB88-vdW": 0.55, "RPBE": 0.6, "range": "0.07 eV, 12% of their mean size (0.07 eV without RPBE)", "signs": "agree"}, "rates": {"about": "By transition-state theory, at kT/h over the highest in free energy of the top and the two sides, with no tunnelling, diffusion or count of equivalent paths. Where two fragments meet, a constant is per site, and is to be multiplied by both coverages. The adsorbate's atoms vibrate harmonically on a rigid slab, with imaginary modes and those under 50 cm⁻¹ raised to that, which understates the entropy of what is loosely bound.", "°C": [200, 300, 400], "forward": {"rev-vdW-DF2_zero_point_change_to_the_top_eV": -0.02, "rev-vdW-DF2_prefactor_over_the_top_at_300_°C_per_s": "3.4e+12", "log10_rate_constant_per_s": {"rev-vdW-DF2": [6.4, 7.5, 8.3], "r²SCAN+rVV10": [6.4, 7.5, 8.3], "optB88-vdW": [6.7, 7.8, 8.5], "RPBE": [6.4, 7.5, 8.3], "range": [0.3, 0.3, 0.2], "range_without_RPBE": [0.3, 0.3, 0.2]}}, "backward": {"rev-vdW-DF2_zero_point_change_to_the_top_eV": 0.0, "rev-vdW-DF2_prefactor_over_the_top_at_300_°C_per_s": "4.1e+12", "log10_rate_constant_per_s": {"rev-vdW-DF2": [12.3, 12.4, 12.4], "r²SCAN+rVV10": [12.9, 12.9, 12.8], "optB88-vdW": [12.5, 12.5, 12.5], "RPBE": [12.7, 12.7, 12.7], "range": [0.6, 0.5, 0.4], "range_without_RPBE": [0.6, 0.5, 0.4]}}}, "in_rev-vdW-DF2": {"apart": {"AlClF*": "Al to 2 Al and 2 Ru; Cl to 1 Ru", "AlCl*": "Al to 2 Al and 2 Ru", "F*": "F to 2 Al"}, "along_the_path": {"before": {"eV_against_the_top_on_the_structures_mesh": -0.44, "parting_Al1–F3_Å": 1.8, "bonded": "Al to 2 Al and 2 Ru; F to 1 Al"}, "top": {"eV_against_the_top_on_the_structures_mesh": 0.0, "parting_Al1–F3_Å": 2.71, "bonded": "Al to 2 Al and 2 Ru; F to 1 Al"}, "after": {"eV_against_the_top_on_the_structures_mesh": -0.03, "parting_Al1–F3_Å": 3.12, "bonded": "Al to 2 Al and 2 Ru; F to 1 Al"}}, "at_the_top": {"bonds_to_the_slab_Å": {"Al1–Ru(s)": [2.47, 2.48], "Al1–Al(s)": [2.74, 2.85], "F3–Al(s)": [1.78]}, "own_bonds_Å": {"Al1–Cl2": 2.1}, "bader_charge_e": 0.09, "bader_charges_e": {"Al1": 1.76, "Cl2": -0.79, "F3": -0.87}, "work_function_eV": {"clean": 4.91, "with_it": 5.53}, "d_band_centre_of_the_bonded_atoms_when_clean_eV": -0.83, "largest_move_of_a_slab_atom_Å": 0.14, "wavenumbers_cm-1": "107i 46 47 67 166 170 186 453 558", "structure_Å": "Al1 0.00 0.00 1.89; Cl2 -0.16 0.11 3.98; F3 2.21 -1.56 1.67; Al(s) -1.72 1.21 -0.02; Al(s) 1.65 -1.17 0.03; Ru(s) -0.95 -1.28 0.00; Ru(s) 0.89 1.32 0.00"}}, "run_times": ["a search for a fragment's poses with the learned potential PET-MAD (67 atoms): 244 s on 16 vCPUs (AMD EPYC).", "a search for a step's saddles with the learned potential PET-MAD (67 atoms): 333 s on 16 vCPUs (AMD EPYC).", "rev-vdW-DF2 search for a saddle and its ends in our DFT code, with the learned potential PET-MAD choosing the steps (67 atoms): 281 s on 16 vCPUs (AMD EPYC).", "rev-vdW-DF2 relaxation of a slab in our DFT code (64 atoms): 22 s on 16 vCPUs (AMD EPYC).", "rev-vdW-DF2 single point on a slab in our DFT code, with a search for lower electronic states, 3 runs (64 to 67 atoms): 40 to 566 s each on 16 vCPUs (Intel Xeon).", "r²SCAN+rVV10 single point on a slab in our DFT code, with a search for lower electronic states, 2 runs (64 to 67 atoms): 60 to 92 s each on 16 vCPUs (AMD EPYC).", "optB88-vdW single point on a slab in our DFT code, with a search for lower electronic states, 2 runs (64 to 67 atoms): 34 to 61 s each on 16 vCPUs (Intel Xeon).", "RPBE single point on a slab in our DFT code, with a search for lower electronic states, 2 runs (64 to 67 atoms): 22 s each on 16 vCPUs (AMD EPYC, Intel Xeon).", "searches for saddles and their ends with a learned potential, and not DFT (67 atoms): 14 s on one shared H100.", "rev-vdW-DF2 force constants of an adsorbate by finite differences in our DFT code (67 atoms): 124 s on 16 vCPUs (AMD EPYC)."]}